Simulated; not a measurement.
{"formula": "SiSe2", "space_group": "P2_1/c", "property": "electronic permittivity and Born charges", "method": {"name": "HSE06 perturbation theory, with the ions held, on the structure from r²SCAN+rVV10", "program": "dft", "known_error": "In our tests of HSE06 on 19 crystals without moments, the electronic permittivity was typically 2% from the measured one, and at worst 35% too low."}, "notes": ["The indices and the reflectance, at normal incidence, hold well below the gap and above the vibrations, and the polarisability is by Clausius and Mossotti's relation. A single permittivity is a mean over directions, and the single index and the reflectance follow from the mean electronic permittivity. The principal indices are listed lowest first, and the birefringence is their spread.", "Tensors have x along a and y in the plane of a and b, and a Born tensor is that of the atom at its site's listed position, with a row for each direction of the field. An element's sites are numbered in the structure's order.", "The structure's stability wasn't tested in HSE06.", "The remaining notes are on the crystal's structure and ground state.", "The gap in r²SCAN+rVV10 is typically 20 to 30% too narrow, by our tests."], "structure": {"cell": {"a": 6.303, "b": 16.983, "c": 6.173, "beta": 100.23}, "sites": [["Si", "4e", 0.1231, 0.0644, 0.1221], ["Si", "4e", 0.3649, 0.1951, 0.3578], ["Se", "4e", 0.0084, 0.0488, 0.7525], ["Se", "4e", -0.0024, 0.681, 0.2583], ["Se", "4e", 0.4929, 0.1918, 0.7288], ["Se", "4e", 0.4856, 0.0778, 0.2434]], "relaxed_in": "r²SCAN+rVV10", "starting_structure": "a calculated one from the Materials Cloud three-dimensional crystals database, as copied in the data set Massive Atomic Diversity"}, "values": {"electronic_permittivity": 4.96, "refractive_index": 2.23, "principal_refractive_indices": [2.111, 2.281, 2.286], "birefringence": 0.175, "reflectance_below_the_gap": 0.145, "electronic_polarisability_Å3_per_formula_unit": 11.0, "electronic_permittivity_tensor": [[4.48, 0, 0.13], [0, 5.2, 0], [0.13, 0, 5.2]], "born_charges_e": [{"site": "Si1", "mean": 2.16, "tensor": [[1.69, 0.66, 0.58], [0.98, 2.95, 1.08], [0.52, 0.6, 1.83]]}, {"site": "Si2", "mean": 2.35, "tensor": [[1.51, 0.37, 0.02], [0.83, 2.66, 0.85], [0.09, -0.48, 2.87]]}, {"site": "Se1", "mean": -1.08, "tensor": [[-0.63, -0.4, -0.26], [-0.51, -1.43, -0.45], [-0.26, -0.16, -1.19]]}, {"site": "Se2", "mean": -1.06, "tensor": [[-0.96, 0.21, -0.22], [0.38, -1.45, 0.48], [-0.25, 0.26, -0.77]]}, {"site": "Se3", "mean": -1.26, "tensor": [[-0.58, 0.17, 0.13], [0.14, -1.31, -0.54], [0.15, -0.49, -1.89]]}, {"site": "Se4", "mean": -1.1, "tensor": [[-1.02, -0.1, -0.26], [-0.37, -1.42, -0.58], [-0.25, -0.32, -0.85]]}]}, "ground_state": {"method": "r²SCAN+rVV10", "program": "dft", "energy_above_hull_meV_per_atom": 0, "magnetic_order": "none"}, "notes_on_the_results": {"notes": ["The field's k-mesh was a little too coarse. So the response is corrected by two thirds of the change that r²SCAN shows from that mesh to a converged one, since HSE06's electronic permittivity changed by about that share in our tests. Uncorrected, its mean is 4.84.", "Light that passes straight through the layers has indices of 2.263 and 2.281, which differ by 0.018."]}, "run_times": {"this_property": ["HSE06 single point (24 atoms, 8 k-points): 4.0 min on 16 vCPUs (Intel Xeon).", "HSE06 DFPT permittivity and Born charges with their ground state (24 atoms, 8 k-points): 34 min on 16 vCPUs (AMD EPYC).", "r²SCAN DFPT permittivity and Born charges with their ground state, 2 runs (24 atoms): 2.8 min (8 k-points) and 22 min (30 k-points, 288-point k-mesh for the field's response in a reduced basis) on 16 vCPUs (Intel Xeon).", "Together these used 17 vCPU-hours."]}}